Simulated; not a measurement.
{"formula": "YbReN3", "space_group": "C2/c", "property": "magnetic ground state among collinear orders", "method": {"name": "r²SCAN", "program": "dft", "known_error": "On compounds of Ce, Yb and the actinides in our tests, it told rightly whether a magnet has a net moment or is an antiferromagnet in 29 of 41, and gave moments to 30 of 43 that have no magnetic order. Its competing phases and elements may have used any of our builds. Put on one zero, their energies agreed within 0.13 meV per atom in nine of ten, but about one magnetic run in fifty ended in another state."}, "notes": ["The values leave out spin–orbit coupling.", "r²SCAN binds trivalent Yb too weakly, by about 0.6 eV for each Yb atom beyond its usual error, and divalent YbCl₂ by 0.4, in our tests against measurement.", "r²SCAN puts ytterbium's filled 4f states too high, so the real gap may be much wider than r²SCAN's.", "With spin–orbit coupling a gap in r²SCAN is usually too narrow, so it needn't be nearer the real one than the gap without."], "caution": "Some of these results are doubtful; see the notes after them.", "structure": {"cell": {"a": 10.845, "b": 9.504, "c": 6.186, "beta": 111.44}, "sites": [["Yb", "4e", 0, 0.0875, 0.25], ["Yb", "4e", 0, 0.7006, 0.25], ["Re", "8f", 0.2089, 0.4095, 0.2322], ["N", "8f", 0.1148, 0.1112, 0.6574], ["N", "8f", 0.1308, 0.2455, 0.1597], ["N", "8f", 0.1468, 0.5006, 0.9448]], "relaxed_in": "r²SCAN", "starting_structure": "a guess, made by putting other elements into another crystal's structure, and relaxing or resizing it with learned potentials"}, "values": {"magnetic_order": "none", "kind_of_order_is_decided_in_this_method": true, "net_moment_μB_per_formula_unit": 0.0}, "ground_state": {"method": "r²SCAN", "program": "dft", "energy_above_hull_meV_per_atom": 0}, "notes_on_the_results": {"notes": ["Learned potentials relaxed some other structures of this formula and put them higher, and DFT didn't calculate them, so one may still be lower.", "No lower state came from starting with parallel or opposed spins.", "Spin–orbit coupling takes the ground state's density of states at the Fermi level from 0.00 to 1.02 per eV per atom."]}}